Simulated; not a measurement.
{"formula": "CuRuF6", "space_group": "P-1", "property": "refractive index and optical absorption", "method": {"name": "r²SCAN by independent particles, moved to HSE06's gap, without excitons, local fields, phonons or spin–orbit coupling", "program": "dft", "known_error": "We have no test on magnets, and in our tests on 54 other crystals with direct gaps over 1.2 eV, it missed the refractive index measured below the gap by 3% on average."}, "notes": ["The onsets share the error of HSE06's gap. In our tests on 44 magnetic insulators of 3d metals, HSE06 missed the measured gap, mostly an edge of absorption, by 0.7 eV on average, and was usually too wide.", "Coordinates of k are in the reciprocal axes of the conventional cell.", "The remaining notes are on the crystal's structure and ground state.", "r²SCAN can choose the wrong magnetic order, or give one to a crystal that really has none."], "caution": "Some of these results are doubtful; see the notes after them.", "values": {"refractive_index_at_long_wavelengths": 2.02, "electronic_permittivity": 4.07, "refractive_index_at_589_nm": 2.31, "refractive_index_at_589_nm_by_polarisation": {"nearly perpendicular to the ac plane": 2.09, "at 34° from a": 2.23, "at 34° from c": 2.58}, "birefringence_at_long_wavelengths": 0.252, "birefringence_at_589_nm": 0.49, "abbe_number": null, "onset_of_direct_absorption_at_1_per_μm_eV": 2.55, "onset_above_band_gap_eV": 0.03, "onset_of_direct_absorption_at_10_per_μm_eV": 2.6, "direct_absorption_at_589_nm_per_μm": 0, "efficiency_of_an_ideal_solar_cell_0.5_μm_thick_by_direct_absorption_percent": 11.4}, "structure": {"cell": {"a": 4.903, "b": 4.966, "c": 5.288, "alpha": 115.78, "beta": 90.05, "gamma": 117.91}, "sites": [["Cu", "1a", 0, 0, 0], ["Ru", "1f", 0.5, 0, 0.5], ["F", "2i", 0.1113, 0.8703, 0.26], ["F", "2i", 0.26, 0.8642, 0.7605], ["F", "2i", 0.4121, 0.5429, 0.2666]], "relaxed_in": "r²SCAN", "starting_structure": "a calculated one from the Open Quantum Materials Database"}, "ground_state": {"method": "r²SCAN", "program": "dft", "energy_above_hull_meV_per_atom": 0, "magnetic_order": "ferromagnetic"}, "notes_on_the_results": {"notes": ["Every transition is moved up by 2.28 eV, which makes the least direct gap 2.55 eV, as in HSE06. The band gap in HSE06 is 2.52 eV, and without phonons nothing is absorbed between the two.", "The transition across r²SCAN's least direct gap, at a point near k = (−0.5, 0.21, 0.5), is weak: its Kane energy 2|p|²/m is 0.03 eV, as a mean over polarisations. No transition at that point up to 3.0 eV higher has a mean Kane energy of 1 eV. But absorption is strong just above that gap, so the transition across the least direct gap doesn't describe the edge.", "The polarisations' onsets lie close together: their spread, from where one reaches 1 per μm to where all do, is 0.02 eV.", "Up to 10 eV, the mean ε₂, smoothed, has peaks of 6.1 at 3.0 eV, 1.0 at 4.8 eV, 4.1 at 7.0 eV and 2.5 at 9.6 eV.", "The mean index rises by 0.7830 from 656 to 486 nm, for an Abbe number of 1.7, which doesn't count, since the crystal absorbs at or near those wavelengths.", "Sunlight (AM1.5G) offers 5.9 mA/cm² above the band gap of 2.52 eV, of which a film 500 nm thick on a mirror, with no reflection at its front, absorbs 5.6. With only the radiative loss of a perfect absorber with that gap, a film's efficiency would be 11.4%. That is as uncertain as the absorption near the edge.", "The shift exceeds the gap that it corrects, so the strength of the absorption near the edge is uncertain. Where that absorption is strong, the index is uncertain too, even at long wavelengths. In a magnet one shift for all transitions is crude, and those within an ion's own shell, which colour many such crystals, are missing.", "The remaining notes are on the crystal's structure and ground state.", "The crystal's relaxation began in space group R-3 with 8 atoms in the primitive cell, and didn't keep that symmetry.", "The gap depends on the magnetic order: on the k-points of the final runs in r²SCAN, an order with opposed spins at +3.1 meV per Cu or Ru atom has a gap about 0.4 eV wider than the given order's.", "Without a U, the gap in r²SCAN of a compound with moments on an open d shell can be several times too narrow.", "The ground state leaves out spin–orbit coupling, which is strong on Ru, and can change or remove the moments, and with them the order and any gap."]}, "run_times": {"this_property": ["HSE06 single point with band energies (8 atoms, 80 k-points, bands at 7 k-points, spin-polarised): 31 s on 16 vCPUs (AMD EPYC).", "r²SCAN single point with independent-particle optics, 2 runs (8 atoms, 432 k-points, spin-polarised): 21 s (1 k-point for the optics, 15 empty bands) and 5.5 min (28 empty bands) on 16 vCPUs.", "Together these used 1.7 vCPU-hours."]}}